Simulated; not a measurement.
{"formula": "YbAs", "space_group": "Fm-3m", "property": "relaxed structure and ground state", "method": {"name": "rVV10", "program": "VASP 6.6.1", "in_general": "The crystal is relaxed with density functional theory in VASP, a plane-wave PAW code, using rVV10, a nonlocal van der Waals functional, with spin. DFT starts from a learned potential's guess (PET-MAD or PET-OMat) where that lies near the starting structure, and from the starting structure too where the guess goes far. A few collinear magnetic orders are tried wherever a moment survives, and the relaxation keeps the starting symmetry unless such an order lowers it. All this is at 0 K, for perfectly ordered crystals, without zero-point energy, spin–orbit coupling or a Hubbard U. VASP gives the energies, forces and stresses, and our own optimiser moves the atoms and the cell, with the stress corrected for the finite cutoff."}, "notes": ["Yb's 4f electrons are in the valence. Functionals often place such levels poorly, and we haven't tested rVV10 on them."], "values": {"volume_Å3_per_atom": 24.76, "density_g_per_cm3": 8.31, "formation_energy_eV_per_atom": -1.135, "band_gap_eV": 0.0, "magnetic_order": "none"}, "structure": {"cell": {"a": 5.83}, "sites": [["Yb", "4a", 0, 0, 0], ["As", "4b", 0.5, 0.5, 0.5]], "relaxed_in": "rVV10", "starting_structure": "a measured one from the Crystallography Open Database", "before_relaxation": {"space_group": "Fm-3m", "cell": {"a": 5.698}, "sites": [["Yb", "4a", 0, 0, 0], ["As", "4b", 0.5, 0.5, 0.5]]}}, "measured": ["Measured at an unlisted temperature: a = 5.698 Å (Wyckoff, Crystal Structures, volume 1, 1963; COD 9008770). The relaxed volume is 7.1% larger."], "notes_on_the_results": {"notes": ["Relaxed YbAs: space group Fm-3m, 2 atoms in the primitive cell, 24.76 Å³ per atom, 8.31 g/cm³", "Neighbours: Yb has 6 As at 2.91 Å [YbAs₆ octahedron]. As has 6 Yb at 2.91 Å.", "DFT ends in this structure both from the starting structure and from a learned potential's guess.", "Formation energy: −1.135 eV per atom, from fcc Yb (space group Fm-3m) and grey As (space group R-3m).", "Magnetism: no moments. No lower state came from starting with parallel spins.", "Band gap (rVV10): none, so it is a metal. The density of states at the Fermi level, averaged over about 0.1 eV, is 1.69 per eV per atom."]}, "run_times": {"this_calculation": ["VASP, rVV10 single point, 4 runs (2 atoms, light settings): from 24 s (5×5×5 k-mesh, spin-polarised) to 51 s (9×9×9 k-mesh, spin-polarised) on 16 vCPUs, summing to 2.1 min.", "The learned potential PET-OMat, finite-difference Hessian to precondition DFT's relaxation, 3 runs (2 atoms): 7 to 13 s each on 4 vCPUs (Intel Xeon), summing to 31 s.", "VASP, rVV10 relaxation, 3 runs (2 atoms): from 51 s (7×7×7 k-mesh, 4 steps) to 2.0 min (13×13×13 k-mesh, 3 steps) on 16 vCPUs, summing to 4.4 min.", "VASP, rVV10 single point with band energies (2 atoms, 1,024 k-points, bands at 96 k-points): 43 s on 16 vCPUs (AMD EPYC).", "Together these used 2.0 vCPU-hours."]}}